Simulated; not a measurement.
{"formula": "NbSiAs", "space_group": "P4/nmm", "property": "surface energy and work function", "of": {"face": "(1 0 0)", "termination": "half a plane of NbSiAs, with NbSiAs at 1.75 Å beneath it as cut"}, "method": {"name": "r²SCAN on a slab", "program": "dft", "known_error": "In our r²SCAN tests, work functions were 0.2 eV too low on average and up to 0.7 (37 faces of 16 crystals), and five elements' mean surface energies within 21% of measurement; compounds' are untested."}, "notes": ["The surface stress is rough: in our test on one face of a metal, it went from 0.8 to 1.9 N/m with the mesh and the thickness.", "The cut leaves half of one plane on each side, and a face that ends in a whole plane can have very different values.", "The cut breaks 14.4 Nb–As (2.69 Å), 7.2 Nb–Nb (3.50 Å), 7.2 Nb–Si (2.67 Å) and 7.2 Si–Si (2.48 Å) bonds per nm², besides 7.2 As–As (3.06 Å) contacts, for the two new faces together.", "The slab is bare and stoichiometric. A learned potential (PET-OMat) chose its cut and starting positions, from which r²SCAN relaxed it. A reconstruction may have been missed, and no other thickness was tried."], "structure": {"origin_choice": 2, "cell": {"a": 3.503, "c": 7.922}, "sites": [["Nb", "2c", 0.25, 0.25, 0.2542], ["Si", "2a", 0.75, 0.25, 0], ["As", "2c", 0.25, 0.25, 0.6134]], "relaxed_in": "r²SCAN", "starting_structure": "a measured one from the Crystallography Open Database", "slab": {"atoms": 48, "thickness_A": 14.0, "surface_cell": {"a": 3.5, "b": 15.84, "gamma": 90.0}}}, "values": {"surface_energy_J_per_m2": 2.05, "work_function_eV": 4.64, "tensile_surface_stress_averaged_over_directions_N_per_m": 1.4, "outer_atoms_move_out_from_slab_middle_A": {"Si": -0.05, "Nb": -0.2, "As": -0.11}}, "ground_state": {"method": "r²SCAN", "program": "dft", "energy_above_hull_meV_per_atom": 0, "magnetic_order": "none"}, "notes_on_the_results": {"notes": ["Another cut of this face gives 1.96 J/m²."]}, "run_times": {"this_property": ["The learned potential PET-OMat, first guess at the structure, which DFT may not use (6 atoms): 7 s on 4 vCPUs (Intel Xeon).", "The learned potential PET-OMat, screening and relaxations of candidate slabs, 3 runs (at most 112 atoms): from 32 s (1 face) to 2.4 min (12 faces) on 16 vCPUs, summing to 3.6 min.", "r²SCAN relaxation in a fixed cell (12 atoms, 121 k-points, cell with vacuum, 3 steps): 10 s on 4 vCPUs (AMD EPYC 9R45).", "r²SCAN relaxation in a fixed cell, 3 runs (cell with vacuum): from 27 s (24 atoms, 55 k-points, 6 steps) to 87 s (48 atoms, 33 k-points, 6 steps) on 16 vCPUs (AMD EPYC), summing to 2.4 min.", "r²SCAN single point, 4 runs: from 16 s (12 atoms, 256 k-points, cell with vacuum) to 56 s (6 atoms, 2,352 k-points) on 4 vCPUs, summing to 1.8 min.", "r²SCAN single point, 4 runs: from 20 s (12 atoms, 1,216 k-points) to 2.0 min (48 atoms, 64 k-points, cell with vacuum) on 16 vCPUs (AMD EPYC), summing to 3.6 min.", "Together these used 2.7 vCPU-hours.", "These runs were for 4 cuts of its faces together."]}}